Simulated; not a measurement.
{"formula": "Ni3Si", "space_group": "Pm-3m", "property": "relaxed structure and ground state", "method": {"name": "revPBE", "program": "dft", "in_general": "The crystal is relaxed with density functional theory in a plane-wave PAW code, using revPBE, a GGA functional, with spin. DFT starts from a learned potential's guess (PET-MAD or PET-OMat) where that lies near the starting structure, and from the starting structure too where the guess goes far. A few collinear magnetic orders are tried wherever a moment survives, and the relaxation keeps the starting symmetry unless such an order lowers it. All this is at 0 K, for perfectly ordered crystals, without zero-point energy, spin–orbit coupling, a Hubbard U or long-range dispersion forces."}, "structure": {"cell": {"a": 3.526}, "sites": [["Ni", "3c", 0, 0.5, 0.5], ["Si", "1a", 0, 0, 0]], "relaxed_in": "revPBE", "starting_structure": "a calculated one from the Materials Project", "before_relaxation": {"space_group": "Pm-3m", "cell": {"a": 3.464}, "sites": [["Ni", "3c", 0, 0.5, 0.5], ["Si", "1a", 0, 0, 0]]}}, "values": {"volume_Å3_per_atom": 10.96, "density_g_per_cm3": 7.73, "formation_energy_eV_per_atom": -0.436, "band_gap_eV": 0.0, "magnetic_order": "none"}, "notes_on_the_results": {"notes": ["Relaxed Ni₃Si: space group Pm-3m, 4 atoms in the primitive cell, 10.96 Å³ per atom, 7.73 g/cm³", "Neighbours: Ni has 8 Ni at 2.49 Å and 4 Si at 2.49 Å [cuboctahedron]. Si has 12 Ni at 2.49 Å [cuboctahedron]. The shortest Si–Si distance is 3.53 Å.", "Formation energy: −0.436 eV per atom, from ferromagnetic fcc Ni (space group Fm-3m) and Si (space group Fd-3m).", "Magnetism: no moments. No lower state came from starting with parallel spins.", "Band gap (revPBE): none, so it is a metal. The density of states at the Fermi level, averaged over about 0.1 eV, is 0.53 per eV per atom."]}, "run_times": {"this_calculation": ["revPBE single point, 4 runs (4 atoms): from 1 s (686 k-points, light settings) to 3 s (686 k-points, spin-polarised, light settings) on 4 vCPUs, summing to 8 s.", "revPBE relaxation, 2 runs (4 atoms): 5 s (864 k-points, 5 steps) and 12 s (4,394 k-points, 4 steps) on 4 vCPUs (AMD EPYC).", "revPBE single point with band energies (4 atoms, 11×11×11 k-mesh, bands at 176 k-points): 5 s on 4 vCPUs (Intel Xeon).", "Together these used 2.0 vCPU-minutes."]}}